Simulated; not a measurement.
{"property": "adsorption energy", "adsorbate": "SiH3(NMe2)", "adsorbate_name": "(dimethylamino)silane", "adsorbate_formula": "C2H9NSi", "surface": "bare cubic TaN(100), distorted", "series": ["Adsorption of the dimethylaminosilanes on bare cubic TaN(100), distorted, changing the number of amino groups", "Adsorption of the monoaminosilanes on bare cubic TaN(100), distorted, changing the amino group", "Adsorption of SiH3(NMe2) on the bare (100) faces of cubic nitrides and carbides, changing the compound"], "definition": "The energy of the slab with one adsorbate, less those of the relaxed clean slab and the free adsorbate, so that a negative one means binding. It has no zero-point, thermal or spin–orbit term.", "method": "Plane-wave PAW DFT, with a dipole correction and Gaussian smearing of 0.2 eV, extrapolated to none. r²SCAN+rVV10 relaxed the slabs at a cutoff of 570 eV with a Γ-centred 3×3 mesh. rev-vdW-DF2 and vdW-DF2 each relaxed the lowest structure and its references again, with no search of its own (so a looser form may be lower in it) and with the slab scaled to its own lattice, at 510 eV (570 for vdW-DF2). The free adsorbate is in a box, at Γ with 0.01 eV of smearing, relaxed from a conformer that the learned potential OrbMol chose. The DFT code's cutoffs are the middle of a smooth edge, and its single points have its search for lower electronic states. The slab's runs have no spin.", "slab": "The slab was cut from the bulk crystal, with 3 atomic layers. The lowest is held at the bulk's places. The best arrangements from annealing with the learned potential PET-MAD-S were at most 0.01 eV lower in DFT. Its cell has 48 Ta and 48 N, and one adsorbate on one side, which is 0.65 per nm².", "search": "The learned potential PET-MAD with D3 and another learned potential proposed poses from 240 starts and 48 further moves. DFT took a few steps in 10 trials, and went on to relax 4. The search was for the whole molecule, and didn't look for its reactions, whose products may lie much lower. Starts were put in contact, so a barrier may lie between the gas and a structure here.", "known_errors": "Against 5 measured energies of small molecules on RuO₂, IrO₂ and TiN, r²SCAN+rVV10 failed our check. It missed them by 0.47 eV on average (41% of their mean), mostly binding too strongly. The other methods' errors in the energies were 31% in rev-vdW-DF2, 17% in vdW-DF2 and 36% in RPBE. None of those adsorbates had Si. Against the RPA on its own structures, on Cu, Ru, Mo and TiN, r²SCAN+rVV10 bound molecules more strongly by 0.42 eV on average (44%, in 38 cases), and atoms and radicals by 0.45 eV (12%, in 17). rev-vdW-DF2 did so by 21% and 13%. In 70 random cases, two searches that were at least as thorough as this one differed by over 0.05 eV in five (by up to 1.2 eV, or about 50%), and in a sixth only one of them found a minimum with the molecule whole. So a lower structure is missed in a few per cent or more. In 25 cases, 1.3 to 2 times the area moved the energy by 0.02 eV on average (1%), and 0.19 at most. On ten metallic faces two more held layers moved CO's and O's energies by 0.06 eV on average (2%), and by 0.13 at most. ", "notes": ["Real cubic TaN has vacancies. This perfect, thin slab distorts, which lifts one top N in four and lowers the energy by about 0.17 eV for each top Ta. That pattern is this cell's, not a measured one, and an adsorbate can change it.", "The energies here count from a higher, metastable form."], "adsorption_energy_eV": {"r²SCAN+rVV10": -2.36, "rev-vdW-DF2": -2.03, "vdW-DF2": -1.2}, "agreement": "The 3 functionals agree on the sign. They span 1.16 eV, or 49% of r²SCAN+rVV10's value.", "log10_of_the_desorption_rate_per_s": {"about": "Only an estimate, which takes the binding energy for the barrier. Its prefactor of 1e16 per second is assumed, and could be off by two or three powers of ten. Each 0.1 eV of error in the energy is about another, and r²SCAN+rVV10 mostly binds too strongly, so the true rate is probably higher, and may lie outside the range. A reaction may come first.", "150 °C": {"r²SCAN+rVV10": -12, "range_over_the_functionals": [-12, 2]}, "300 °C": {"r²SCAN+rVV10": -5, "range_over_the_functionals": [-5, 5]}}, "in_r²SCAN+rVV10": {"geometry": {"about": "A bond here is a distance within 0.4 Å of the sum of two covalent radii, or 0.3 Å with H.", "binding": "Its Si is bonded to 1 N of the surface; 2 of its H are each bonded to 1 Ta of the surface; its N is bonded to 1 Ta of the surface.", "bonds_to_the_surface": {"adsorbate Si (which had bonds to 3 H and 1 N) to surface N (which had bonds to 5 Ta)": {"ang": [1.74], "bond_index_ICOBI": [0.77]}, "adsorbate H (which had bonds to 1 Si) to surface Ta (which had 5 N among its neighbours)": {"ang": [1.98, 2.02], "bond_index_ICOBI": [0.29, 0.26]}, "adsorbate N (which had bonds to 2 C and 1 Si) to surface Ta (which had 5 N among its neighbours)": {"ang": [2.41], "bond_index_ICOBI": [0.34]}}, "height_of_its_lowest_Si_over_the_outermost_N_ang": 1.24, "its_most_changed_bonds_free_and_adsorbed_ang": {"Si–H": [[1.483, 1.688], [1.483, 1.654], [1.496, 1.495]], "Si–N": [[1.717, 1.808]], "C–N": [[1.45, 1.482], [1.45, 1.481]]}, "angles_free_and_adsorbed_deg": {"at its bonded N": [[112.9, 120.3, 120.3], [106.7, 116.8, 117.6]]}, "largest_move_in_the_slab_but_for_H_ang": {"N": 0.29}, "shortest_distance_to_its_periodic_images_ang": 8.14}, "parts_of_the_energy_eV": {"straining_the_slab": 0.44, "straining_the_adsorbate": 2.47, "joining_the_two_in_those_shapes": -5.27}, "rVV10's_term_within_the_whole_eV": -0.58, "bader_charges_e": {"net_on_the_adsorbate's_atoms": 0.18, "at_its_closest_bonds_before_and_after": {"adsorbate Si (which had bonds to 3 H and 1 N)": [2.9, 2.94], "surface N (which had bonds to 5 Ta)": [-1.77, -2.08], "adsorbate N (which had bonds to 2 C and 1 Si)": [-1.54, -1.49], "adsorbate H (which had bonds to 1 Si)": [-0.7, -0.66]}}, "dipole_of_the_free_adsorbate_debye": 1.03, "work_function_clean_and_covered_eV": [3.35, 3.05], "d_band_centre_of_the_clean_site_from_the_fermi_level_eV": {"Ta": 0.54}, "other_relaxed_structures": [{"binding": "Its Si is bonded to 1 N and 1 Ta of the surface; its N is bonded to 1 Ta of the surface; 2 of its H are each bonded to 1 Ta of the surface.", "closest_bonds": ["adsorbate Si (which had bonds to 3 H and 1 N) to surface Ta (which had 5 N among its neighbours), 2.65 Å", "adsorbate N (which had bonds to 2 C and 1 Si) to surface Ta (which had 5 N among its neighbours), 2.28 Å"], "energy_from_the_same_zero_eV": -2.18}, {"binding": "It is split into C2H8NSi (bonded to the surface's N and Ta) and H (bonded to the surface's Ta). Within the adsorbate 1 Si–H bond opened.", "energy_from_the_same_zero_eV": -2.13}], "structure": {"about": "In Å, from the slab's nearest atom, with z along the outward normal.", "cell_ang": [[12.409, 0.0, 0.0], [0.0, 12.409, 0.0], [0.0, 0.0, 26.0]], "adsorbate": ["Si 0.08 -0.09 1.74", "H -1.11 -1.29 1.73", "H 1.21 1.11 1.78", "H -0.81 0.72 2.64", "C 2.47 -0.83 3.00", "N 1.29 -1.32 2.25", "C 0.80 -2.52 2.96", "H 3.24 -1.61 3.00", "H 2.19 -0.62 4.04", "H 2.87 0.07 2.55", "H 1.60 -3.26 2.99", "H 0.51 -2.26 3.99", "H -0.06 -2.95 2.45"], "nearest_atoms_of_the_slab": ["N 0.00 0.00 0.00", "Ta -1.65 -1.62 -0.14", "Ta 1.70 1.64 -0.11", "Ta 1.75 -1.73 -0.08", "N 3.17 -0.04 0.10", "N 0.00 -3.17 -0.02", "N -3.04 0.03 0.25", "N 3.17 -3.20 0.60", "N -0.05 3.12 0.02", "N 3.13 3.11 0.60", "Ta -1.72 1.68 -0.18", "N -3.15 -3.14 0.20", "Ta 4.55 -1.72 -0.15", "Ta 1.69 -4.61 -0.16", "Ta 4.52 1.65 -0.14", "Ta -1.67 -4.76 -0.16"]}}, "as_the_other_functionals_relaxed_it": {"rev-vdW-DF2": {"lattice_longer_by_percent": 0.4, "bond_from_its_Si_to_N_ang": 1.76}, "vdW-DF2": {"lattice_longer_by_percent": 2.9, "bond_from_its_Si_to_N_ang": 1.77, "note": "Relaxed again without the adsorbate, its slab ended 0.05 eV below its first form in this functional, and its energies count from that lower one."}}, "orbital_levels_from_the_vacuum_eV": {"about": "An empty level within 1.2 eV of the vacuum is left out.", "r²SCAN+rVV10": {"free_adsorbate": {"highest_filled": -5.36}}}, "runs_below": "They are those on the slab with its adsorbate, and any that ran out of memory. The references' had like inputs, and are left out with their warnings. The first steps were stopped after six on purpose, which the DFT code can call a failure.", "run_times": ["run in the DFT code that needed more memory, 15 runs: 126 to 347 s each on 8 vCPUs (AMD EPYC).", "relaxations with a learned potential, and not DFT (109 atoms): 37 s on one shared H100.", "search for poses with the learned potential PET-MAD-S 1.6.0 and D3 (109 atoms): 601 s on 16 vCPUs (Intel Xeon).", "r²SCAN+rVV10 first steps from several poses in the DFT code, 3 runs (109 atoms): 1,318 to 2,589 s each on 16 vCPUs (AMD EPYC).", "r²SCAN+rVV10 relaxation, 4 runs (109 atoms): 734 to 1,589 s each on 16 vCPUs (AMD EPYC).", "r²SCAN+rVV10 single point, 5 runs (109 atoms): 594 to 1,964 s each on 16 vCPUs (AMD EPYC, Intel Xeon).", "rev-vdW-DF2 relaxation (109 atoms): 725 s on 16 vCPUs (Intel Xeon).", "rev-vdW-DF2 single point (109 atoms): 136 s on 16 vCPUs (AMD EPYC).", "vdW-DF2 relaxation (109 atoms): 1,022 s on 16 vCPUs (AMD EPYC).", "vdW-DF2 single point (109 atoms): 216 s on 16 vCPUs (AMD EPYC)."]}